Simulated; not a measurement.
{"formula": "Rb4TeS", "space_group": "P4/mmm", "property": "relaxed structure and formation energy", "method": {"name": "r²SCAN+rVV10", "program": "dft"}, "notes": ["A learned potential took the relaxation's first steps, and DFT finished it. No distortion of lower symmetry was looked for, except any that an order of spins or orbitals brings, so the crystal may be unstable against one.", "The values with spin–orbit coupling rest on a further run, with no atom moved. All the others leave it out.", "The hull is built from a list of measured and predicted phases of these elements, in the same method. Most of those were relaxed by a learned potential and then loosely by DFT, which in a few left the potential's cell as it was.", "The formation energy is relative to bcc Rb, trigonal Te and orthorhombic S₈.", "The gap in r²SCAN+rVV10 is typically 20 to 30% too narrow, by our tests.", "With spin–orbit coupling a gap in r²SCAN+rVV10 is usually too narrow, so it needn't be nearer the real one than the gap without."], "values": {"formation_energy_eV_per_atom": -1.19, "energy_above_hull_meV_per_atom": 22, "cohesive_energy_eV_per_atom": 2.67, "band_gap_eV": 2.13, "gap_is_direct": true, "least_direct_gap_eV": 2.13, "density_g_per_cm3": 3.15, "volume_Å3_per_atom": 44.11, "magnetic_order": "none", "formation_energy_with_spin_orbit_eV_per_atom": -1.188, "band_gap_with_spin_orbit_eV": 1.98, "least_direct_gap_with_spin_orbit_eV": 1.98, "dimensions_of_bonding": 3, "is_polar": false, "nearest_neighbours_Å": {"Rb–S": 3.41, "Rb–Te": 3.6}, "neighbours": {"Rb": "2 S at 3.41 Å and 2 Te at 3.60 Å [RbS₂Te₂ tetrahedron, angles 104 to 113°]", "Te": "8 Rb at 3.60 Å [TeRb₈ cube]", "S": "8 Rb at 3.41 Å [SRb₈ cube]"}, "shortest_distances_of_other_pairs_Å": {"Rb–Rb": 3.76}, "lowest_mixture_of_other_formulas": [{"formula": "Rb2S", "space_group": "Fm-3m", "share_of_atoms": 0.5, "formation_energy_eV_per_atom": -1.227, "structure_is_from": "the Materials Project"}, {"formula": "Rb2Te", "space_group": "Pnma", "share_of_atoms": 0.5, "formation_energy_eV_per_atom": -1.198, "structure_is_from": "the Materials Project"}], "energy_above_that_mixture_meV_per_atom": 22}, "structure": {"cell": {"a": 5.69, "c": 8.175}, "sites": [["Rb", "4i", 0, 0.5, 0.2698], ["Te", "1a", 0, 0, 0], ["S", "1d", 0.5, 0.5, 0.5]], "relaxed_in": "r²SCAN+rVV10", "before_relaxation": {"source": "a calculated one from the Open Quantum Materials Database", "space_group": "P4/mmm", "cell": {"a": 5.777, "c": 8.257}, "sites": [["Rb", "4i", 0, 0.5, 0.2681], ["Te", "1a", 0, 0, 0], ["S", "1d", 0.5, 0.5, 0.5]]}}, "notes_on_the_results": {"notes": ["Another structure of this formula, one from Alexandria in space group R-3m, is level with the crystal, and its volume is about 2% larger.", "No moments survive from a start with parallel spins.", "The band gap is direct, at Γ."], "on_the_method": {"known_error": "On compounds with a large volume per atom in our tests, it missed measured formation enthalpies by 0.06 eV per atom and volumes by 1.7% on average. Its competing phases and elements may have used any of our builds. Put on one zero, their energies agreed within 0.13 meV per atom in nine of ten, but about one magnetic run in fifty ended in another state."}}, "run_times": {"relaxation_and_ground_state": ["The learned potential PET-MAD, first guess at the structure, which DFT may not use (6 atoms): 21 s on 4 vCPUs (Intel Xeon).", "r²SCAN+rVV10 single point, 2 runs (6 atoms, 36 k-points): 6 s and 9 s (spin-polarised) on 4 vCPUs (Intel Xeon).", "r²SCAN+rVV10 relaxation, 2 runs (6 atoms): 15 s (36 k-points, 5 steps) and 15 s (150 k-points, 2 steps) on 4 vCPUs (Intel Xeon).", "r²SCAN+rVV10 single point with band energies, 2 runs (6 atoms, 36 k-points): 8 s (bands at 6 k-points) and 13 s (bands at 43 k-points) on 4 vCPUs (Intel Xeon).", "r²SCAN+rVV10+SOC single point with band energies (6 atoms, 36 k-points, bands at 9 k-points): 17 s on 4 vCPUs (Intel Xeon).", "r²SCAN+rVV10+SOC single point with band energies (6 atoms, 36 k-points, with a search for the band edges over many further k-points): 10 s on 16 vCPUs (Intel Xeon).", "Together these used 9.6 vCPU-minutes."]}}